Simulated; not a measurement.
{"material": "amorphous SiO₂/largely crystalline HfO₂ with an oxide layer of 50% Ce and 50% Sc", "family": "dipole layers between amorphous silica and largely crystalline hafnia", "design": {"dopant": "Sc", "codopant": "Ce", "share": 50}, "added_cations_1e14_per_cm2": {"Ce": 3.63, "Sc": 3.63}, "method": "Learned potentials made this structure. NEP89 quenched the two films, and PET-MAD relaxed them, and then, with every mass set to 25 u, melted the middle of the stack at 5000 K, held it at 3200 K for 4.5 ps, cooled it to 1400 K in 9 ps and then to 100 K, and relaxed it. r²SCAN at 500 eV (PAW, Γ point, dipole correction) then relaxed it for up to 12 steps, towards 0.12 eV/Å. Atoms tagged 0 stayed where the potentials put them, and those tagged 2 moved as one body. The undoped stacks' and crystalline oxides' values were calculated beforehand in the DFT code, with the same PAW files. A threshold shift is the vacuum step of a blank, which is the same stack with a layer of HfO₂, less this stack's.", "check_against_measurements": "This method missed its check: for six elements, differences between mean shifts were 0.32 V off, where 0.25 was allowed and predicting no change gives 0.44. That supports a large change's direction, and not its size. The other quantities are unchecked. No measured shift was compared for Ce. Measured with Sc alone, in other stacks: −0.05 V for a whole film of its oxide, with fixed charge taken out (Adachi et al., ECS Transactions 11(4), 157, 2007).", "limits": "There is no silicon channel, gate metal or fixed charge, and the layer was put at the interface by hand. The potentials have no explicit long-range electrostatics. PET-MAD's energies favour large dipoles more than r²SCAN's do, so it probably exaggerates differences between layers. The slab's free faces can set its gap. The melt's height is fixed by an assumed volume for each oxide, which the added thickness mostly repeats.", "note": "This is one small glass. Its step scatters from glass to glass by 0.6 to 1.2 V, depending on the layer, so only the mean of many is a prediction. A state's shares are as the DFT code divides it among the atoms, and another division would give other shares.", "zero_of_the_shifts": "The blank only adds HfO₂ to HfO₂, which should shift nothing, yet its vacuum step lies 0.26 ± 0.05 V from that of the stack with no layer, for an unknown cause. So the zero of these shifts is unsure by about that much, and those from the blank were mostly more negative than the measured ones.", "threshold_shift_of_all_cells_V": {"mean": -0.417, "standard_error": 0.062, "cells": 126, "mean_from_the_stack_with_no_layer": -0.152}, "r2SCAN": {"vacuum_step_hafnia_less_silica_eV": -1.345, "slab_gap_eV": 1.336, "highest_filled_state_shares": {"O": 0.94, "Si": 0.0, "Hf": 0.06, "Sc": 0.0, "Ce": 0.0}, "lowest_empty_state_shares": {"O": 0.05, "Si": 0.0, "Hf": 0.0, "Sc": 0.0, "Ce": 0.94}, "threshold_shift_V": 0.243, "largest_force_left_eV_per_angstrom": 0.079, "dopants": {"Ce": {"effective_coordination_number": 5.08, "oxygen_bond_angstrom": 2.226, "share_of_its_oxygens_on_Si": 0.53, "share_of_its_oxygens_on_Hf": 0.47}, "Sc": {"effective_coordination_number": 5.38, "oxygen_bond_angstrom": 2.11, "share_of_its_oxygens_on_Si": 0.36, "share_of_its_oxygens_on_Hf": 0.77}}, "Si_O_Si_bridges": 39, "oxygens_on_one_Si": 18, "O_O_bonds": 0}, "structure_from_the_learned_potentials": {"cell_angstrom": [10.5, 10.5, 29.0], "elements": "O Si O Si O O Si Si O Si O Si O O O O Si O O O O Si Si O O O Si O O O O O Si O O O O Si O O O O Si O O Si Si Si O O O Si O O Si O O O O O O Si Si O O O O O Si Si Si Si O O O O O Hf O Hf O Hf O O O O Hf O O O Hf O O O Hf Hf O O O O O Hf O O O Hf O O O O O Hf Hf Hf Hf Hf Hf O O Hf O O O O Hf Hf O Hf O O Hf O Hf O O O O Hf Hf Hf O O O O O O O Sc O O O O Sc Ce O O O Ce Ce Sc Sc Ce O O O O", "tags": "1100011110000011101010000110011010101000100101000000110010011111111111001212111211112212122112111112212212221221121221222122121222221111221212111111111111111111111111", "positions_angstrom": [[1.762, 10.44, 10.082], [0.011, 1.163, 13.58], [5.775, 4.204, 5.54], [0.482, 7.724, 6.183], [7.397, 4.171, 7.55], [2.825, 3.816, 10.016], [5.72, 10.478, 10.946], [4.043, 6.998, 16.426], [9.14, 4.212, 11.812], [7.151, 4.893, 6.103], [1.87, 5.605, 8.418], [2.647, 4.184, 8.429], [4.549, 8.046, 6.441], [10.038, 4.964, 7.414], [7.105, 2.636, 9.633], [7.392, 5.366, 10.245], [6.353, 6.54, 9.845], [0.224, 9.252, 5.639], [7.467, 7.786, 9.864], [6.677, 8.81, 7.554], [5.81, 1.393, 11.738], [1.114, 0.074, 6.091], [10.056, 5.0, 5.783], [2.691, 8.866, 8.344], [0.391, 0.531, 7.459], [1.892, 3.564, 12.541], [3.06, 4.222, 11.592], [0.072, 7.45, 7.758], [1.223, 1.496, 5.31], [10.052, 5.869, 9.874], [9.032, 5.816, 15.617], [8.544, 4.627, 5.279], [2.973, 9.418, 9.847], [0.797, 4.043, 5.303], [7.105, 8.33, 14.295], [3.434, 2.932, 5.594], [6.904, 10.268, 9.82], [5.918, 7.465, 7.072], [4.088, 4.281, 7.693], [10.306, 6.548, 5.301], [2.73, 6.471, 15.709], [8.363, 1.619, 7.644], [0.286, 5.98, 8.439], [4.444, 3.686, 12.213], [2.669, 10.062, 6.144], [8.874, 5.572, 10.978], [9.507, 0.617, 8.267], [7.537, 9.067, 8.899], [5.611, 6.534, 8.364], [2.092, 7.518, 6.131], [8.942, 9.605, 8.372], [4.738, 3.371, 6.497], [6.57, 0.676, 14.843], [9.879, 1.065, 9.816], [7.131, 2.637, 8.034], [1.788, 3.089, 7.556], [8.773, 6.734, 12.105], [5.706, 2.26, 7.267], [6.842, 6.506, 6.135], [8.819, 0.451, 19.959], [4.356, 10.234, 10.093], [0.335, 0.101, 10.792], [3.87, 7.184, 11.789], [5.245, 6.787, 10.972], [1.193, 1.83, 14.524], [2.977, 8.186, 10.874], [5.997, 9.395, 12.134], [1.429, 9.938, 16.075], [0.029, 9.248, 15.442], [1.779, 3.39, 14.146], [1.808, 2.898, 5.919], [3.081, 8.616, 6.779], [3.566, 7.616, 17.969], [1.953, 8.861, 23.717], [8.745, 5.168, 19.934], [5.454, 8.859, 23.713], [7.459, 2.949, 18.403], [0.356, 1.254, 19.682], [7.154, 0.349, 17.888], [3.704, 2.462, 23.279], [5.145, 2.525, 19.217], [0.744, 6.254, 15.947], [7.082, 8.198, 17.834], [0.128, 10.295, 18.288], [3.706, 3.931, 21.888], [7.206, 3.93, 21.897], [7.28, 1.76, 16.323], [1.962, 6.418, 23.662], [2.033, 10.292, 19.928], [0.203, 3.934, 21.901], [7.203, 2.457, 23.284], [2.092, 5.35, 20.072], [9.392, 2.283, 13.577], [8.953, 6.417, 23.669], [3.54, 1.293, 19.377], [6.901, 1.466, 19.638], [10.058, 10.248, 14.227], [8.354, 0.357, 12.159], [4.006, 0.43, 14.455], [1.957, 3.61, 23.709], [7.208, 1.205, 21.698], [5.617, 4.197, 17.931], [3.712, 6.459, 21.703], [0.196, 1.208, 21.703], [0.71, 4.481, 14.694], [5.456, 5.048, 22.185], [0.201, 9.18, 21.904], [7.207, 6.458, 21.707], [4.88, 8.346, 15.934], [3.702, 9.179, 21.897], [8.952, 3.608, 23.717], [8.75, 9.472, 18.373], [3.841, 6.246, 19.604], [3.705, 7.71, 23.29], [5.258, 9.35, 14.096], [0.203, 7.713, 23.297], [8.954, 5.049, 22.193], [2.581, 2.115, 17.67], [5.455, 1.165, 23.649], [7.204, 7.71, 23.293], [3.703, 1.204, 21.698], [7.326, 5.518, 17.856], [7.206, 9.177, 21.899], [5.455, 6.415, 23.663], [1.844, 9.22, 17.989], [0.202, 2.461, 23.287], [3.661, 10.316, 17.793], [5.455, 10.293, 22.18], [0.206, 6.46, 21.712], [8.952, 8.86, 23.721], [1.952, 10.296, 22.186], [5.451, 3.607, 23.71], [7.33, 6.72, 19.622], [5.411, 0.041, 19.944], [0.265, 7.824, 14.755], [0.86, 7.643, 17.482], [1.952, 1.169, 23.654], [8.952, 10.297, 22.187], [9.078, 4.308, 18.072], [1.957, 5.05, 22.187], [3.186, 3.128, 14.911], [8.95, 1.166, 23.66], [2.01, 2.434, 20.071], [5.427, 7.713, 19.74], [5.262, 5.914, 16.513], [7.074, 3.457, 13.689], [5.573, 5.187, 19.949], [1.808, 3.918, 18.638], [3.69, 4.747, 18.194], [9.201, 9.12, 16.402], [0.42, 4.967, 17.512], [5.704, 2.919, 16.335], [8.984, 4.068, 14.36], [7.337, 7.075, 15.969], [10.255, 2.869, 18.816], [4.174, 7.865, 13.221], [8.737, 3.137, 16.165], [5.2, 2.484, 13.796], [8.449, 8.818, 12.392], [2.768, 1.177, 15.89], [5.286, 9.104, 18.342], [7.969, 2.337, 11.536], [10.154, 9.185, 11.117], [2.988, 5.825, 11.835], [8.78, 8.081, 19.712], [0.642, 0.963, 12.125]]}, "structure_after_r2SCAN": {"cell_angstrom": [10.5, 10.5, 29.0], "elements": "O Si O Si O O Si Si O Si O Si O O O O Si O O O O Si Si O O O Si O O O O O Si O O O O Si O O O O Si O O Si Si Si O O O Si O O Si O O O O O O Si Si O O O O O Si Si Si Si O O O O O Hf O Hf O Hf O O O O Hf O O O Hf O O O Hf Hf O O O O O Hf O O O Hf O O O O O Hf Hf Hf Hf Hf Hf O O Hf O O O O Hf Hf O Hf O O Hf O Hf O O O O Hf Hf Hf O O O O O O O Sc O O O O Sc Ce O O O Ce Ce Sc Sc Ce O O O O", "tags": "1100011110000011101010000110011010101000100101000000110010011111111111001212111211112212122112111112212212221221121221222122121222221111221212111111111111111111111111", "positions_angstrom": [[1.729, 10.371, 10.066], [-0.102, 0.949, 13.505], [5.775, 4.204, 5.54], [0.482, 7.724, 6.183], [7.397, 4.171, 7.55], [2.809, 3.736, 9.98], [5.68, 10.401, 10.894], [3.897, 6.717, 16.188], [9.117, 4.117, 11.787], [7.151, 4.893, 6.103], [1.87, 5.605, 8.418], [2.647, 4.184, 8.429], [4.549, 8.046, 6.441], [10.038, 4.964, 7.414], [7.044, 2.633, 9.62], [7.396, 5.337, 10.204], [6.34, 6.501, 9.837], [0.224, 9.252, 5.639], [7.419, 7.786, 9.876], [6.677, 8.81, 7.554], [5.744, 1.305, 11.689], [1.114, 0.074, 6.091], [10.056, 5.0, 5.783], [2.691, 8.866, 8.344], [0.391, 0.531, 7.459], [1.878, 3.335, 12.438], [3.013, 4.117, 11.55], [0.072, 7.45, 7.758], [1.223, 1.496, 5.31], [10.053, 5.819, 9.876], [8.919, 5.585, 15.418], [8.544, 4.627, 5.279], [2.941, 9.358, 9.846], [0.797, 4.043, 5.303], [7.016, 8.125, 14.174], [3.434, 2.932, 5.594], [6.878, 10.274, 9.782], [5.918, 7.465, 7.072], [4.088, 4.281, 7.693], [10.306, 6.548, 5.301], [2.592, 6.226, 15.438], [8.363, 1.619, 7.644], [0.286, 5.98, 8.439], [4.423, 3.651, 12.162], [2.669, 10.062, 6.144], [8.867, 5.486, 10.957], [9.507, 0.617, 8.267], [7.537, 9.067, 8.899], [5.611, 6.534, 8.364], [2.092, 7.518, 6.131], [8.942, 9.605, 8.372], [4.738, 3.371, 6.497], [6.518, 0.433, 14.625], [9.867, 1.03, 9.822], [7.131, 2.637, 8.034], [1.788, 3.089, 7.556], [8.729, 6.617, 12.105], [5.706, 2.26, 7.267], [6.842, 6.506, 6.135], [8.658, 0.081, 19.694], [4.319, 10.177, 10.059], [0.285, -0.029, 10.737], [3.798, 7.048, 11.727], [5.196, 6.651, 10.946], [1.079, 1.61, 14.45], [2.945, 8.101, 10.84], [5.932, 9.282, 12.044], [1.303, 9.628, 15.86], [-0.101, 8.95, 15.25], [1.696, 3.145, 14.035], [1.808, 2.898, 5.919], [3.081, 8.616, 6.779], [3.386, 7.281, 17.73], [1.782, 8.451, 23.439], [8.573, 4.804, 19.67], [5.282, 8.449, 23.435], [7.316, 2.602, 18.162], [0.197, 0.918, 19.419], [7.03, 0.011, 17.618], [3.532, 2.052, 23.001], [4.99, 2.149, 18.929], [0.604, 6.007, 15.72], [6.941, 7.851, 17.605], [-0.024, 9.967, 18.03], [3.535, 3.521, 21.61], [7.034, 3.52, 21.619], [7.213, 1.487, 16.12], [1.79, 6.008, 23.383], [1.874, 9.923, 19.67], [0.031, 3.524, 21.622], [7.031, 2.047, 23.005], [1.935, 4.967, 19.804], [9.329, 2.106, 13.446], [8.781, 6.007, 23.39], [3.385, 0.937, 19.152], [6.743, 1.094, 19.372], [9.886, 10.051, 14.138], [8.322, 0.244, 12.064], [3.941, 0.239, 14.295], [1.785, 3.2, 23.431], [7.036, 0.795, 21.419], [5.46, 3.854, 17.701], [3.54, 6.049, 21.425], [0.024, 0.798, 21.424], [0.606, 4.237, 14.513], [5.284, 4.638, 21.907], [0.029, 8.77, 21.625], [7.035, 6.048, 21.428], [4.779, 8.077, 15.788], [3.53, 8.769, 21.618], [8.78, 3.198, 23.439], [8.61, 9.113, 18.138], [3.669, 5.872, 19.335], [3.533, 7.3, 23.012], [5.208, 9.177, 13.987], [0.032, 7.303, 23.018], [8.782, 4.639, 21.915], [2.416, 1.774, 17.468], [5.283, 0.755, 23.371], [7.032, 7.3, 23.015], [3.531, 0.794, 21.419], [7.174, 5.176, 17.574], [7.034, 8.767, 21.62], [5.283, 6.005, 23.384], [1.706, 8.898, 17.764], [0.03, 2.051, 23.009], [3.515, 9.989, 17.539], [5.283, 9.883, 21.902], [0.034, 6.05, 21.433], [8.78, 8.45, 23.443], [1.78, 9.886, 21.908], [5.279, 3.197, 23.432], [7.18, 6.357, 19.364], [5.255, -0.331, 19.677], [0.158, 7.576, 14.485], [0.68, 7.349, 17.25], [1.78, 0.759, 23.376], [8.78, 9.887, 21.908], [8.952, 3.986, 17.803], [1.785, 4.64, 21.909], [3.086, 2.888, 14.816], [8.778, 0.756, 23.382], [1.844, 2.075, 19.838], [5.265, 7.327, 19.474], [5.1, 5.616, 16.271], [7.013, 3.282, 13.523], [5.409, 4.803, 19.672], [1.636, 3.563, 18.377], [3.531, 4.4, 17.916], [9.067, 8.758, 16.181], [0.284, 4.677, 17.275], [5.609, 2.618, 16.078], [8.91, 3.914, 14.132], [7.145, 6.752, 15.744], [10.102, 2.524, 18.532], [4.116, 7.692, 13.164], [8.627, 2.887, 15.943], [5.08, 2.325, 13.684], [8.394, 8.697, 12.319], [2.65, 0.851, 15.718], [5.129, 8.738, 18.09], [7.906, 2.218, 11.484], [10.074, 9.057, 10.989], [2.879, 5.715, 11.787], [8.629, 7.712, 19.473], [0.625, 0.728, 12.114]]}, "run_times": ["melt and quench of 2 cells with the learned potential PET-MAD, 64 runs (166 atoms): 2,159 to 4,455 s each on 4 vCPUs (AMD EPYC, Intel Xeon).", "r²SCAN relaxation, 127 runs (166 atoms): 387 to 5,953 s each on 16 vCPUs (AMD EPYC, Intel Xeon).", "HSE06 single point, 4 runs (166 atoms): 468 to 1,099 s each on 16 vCPUs (AMD EPYC, Intel Xeon)."]}